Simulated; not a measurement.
{"film": "amorphous InGaZnO₄ of low density (4.75 g/cm³)", "defect": "a proton", "series": "Protons in whole cells of amorphous In–Ga–Zn oxides, from film to film", "method": "Plane-wave PAW DFT in our DFT code, at the one k-point (¼, ¼, ¼) and at the film's own fixed lattice. r²SCAN found the structures, with the middle of a smooth cutoff at 330 eV in the searches and then at 540 eV. HSE06, DD-PBE0 and HISS are single points at those structures, at 510 eV. DD-PBE0 has 1/ε∞ = 0.337 of exact exchange, by the film's calculated ε∞, and HISS is a double range-separated hybrid. An even number of electrons was relaxed without spin, and then tested for a lower magnetic state in r²SCAN, but not in the hybrids. \"HSE06, relaxed\" has each structure converged again in HSE06. The search alone was at the k-point (½, ½, ½). A site is named by the metals about its O in the perfect film. The proton was relaxed from three starts on every O, and from more on the lower ones, with no anneal of the film. The hydride was relaxed in holes throughout the cell, and again about the lowest. A minimum or a hop wasn't kept if its atoms that move over 0.5 Å are 20 or more, and form a chain across the cell, and so join their own images. A glass can relax for good when it's disturbed. So at low or limiting minima the defect was undone and the film relaxed, and any gain of over 0.05 eV was added back there, and at each minimum that is nearer to that film than to the first. That test can miss a gain, so a low site may still owe some of its depth to one. It can also find a gain that a form hadn't taken, which puts that form too high. At −1, H was also searched throughout the cell as a hydroxyl beside two electrons that metals trap, mostly by drawing two metals together as the O between them made way. That search was at (¼, ¼, ¼), and passed over any form whose undoing left the glass itself lower. Each such form has its own correction for images. It had no hops, so how fast it arises is unknown. The table's energies are r²SCAN single points at 540 eV on the search's structures. An O's lowest minimum may also be one that the search for hops came upon, and the low sites were searched hardest. The cell's lowest were relaxed again at 540 eV. A linear fit of ours, of the hybrids' energies to interatomic distances, then picked any further minima of charge +1 that a hybrid might put under the lowest, and up to three of those were converged too. One was passed over if it lay in another relaxed film, or if its own or a neighbour's undoing showed a gain in r²SCAN, or by that fit one of over half its depth in a hybrid. No value is the fit's. A formation energy has the Fermi level at the same method's conduction edge, with the atoms at rest, counts O from ½O₂ and H from ½H₂, and has Kumagai and Oba's correction for a charge's images, as the mean over the cell's converged structures at that charge. The level is the Fermi level at which the lowest forms that were found at the two charges tie, wherever they lie in the cell. It's counted from that edge, so one in the gap is negative. Lengths, charges and harmonic wavenumbers are r²SCAN's. In, Ga and Zn count as bonded to O within 2.65, 2.35 and 2.5 Å, and to H within 2.45, 2.2 and 2.25. A bond to O is broken or made if it passes that by 0.15 Å on both sides.", "film's_making": "The film is modelled by 8 cubic, periodic and stoichiometric cells of 168 atoms, with no surface and no hydrogen of their own. A learned potential cooled each from a melt, at 10 K/ps from 1,900 to 700 K, in a swollen box that it then released, which left it less dense, with wider voids. r²SCAN relaxed the cells to zero pressure, though a cube keeps a shear stress of about 1 GPa, and aged them: it put a vacancy (neutral, and +2) or a proton at each O, or a hydride beside each metal atom, relaxed, undid that and relaxed again, and kept any form that was over 0.04 eV lower with no O–O or metal–metal bond. A wider search can still find lower ones. A sputtered or ALD film isn't made so, and its structure may differ.", "known_errors": "In six cells of different compositions, r²SCAN's search for the proton went on with more starts at every O and about 70% more hops, which lowered the lowest site in one, by 0.06 eV. An anneal by a learned potential, of 32 ps at up to 900 K, then led to a deeper site in two, by 0.12 and 0.18 eV (9 and 15% of the long-range barrier), or in all six, by up to 0.5, if changes that span the cell count. None of those cells was of lowered density. Some of a site's depth in a hybrid may be a gain of the film's that r²SCAN lacks. The remaining tests were of defects at single sites in such films. Forms in five compositions were relaxed again in cells eight times as large, in r²SCAN at the lower cutoff and with no new search. Some bare vacancies then gave their electrons to the band, and fell by 0.4 to 1.5 eV (30% of r²SCAN's gap or more), so the small cell can hold forms that a film wouldn't. They were all three neutral ones whose filled level lay within 0.3 eV of the conduction edge, three of 13 from there to 0.7, and seven of nine at +1 within 0.6, but none of 13 deeper forms. With electrons kept at the defect, 39 levels moved by 0.05 eV (root mean square; 4% of that gap), and 81 formation energies by 0.06, but 20 others, in which more than five atoms move over 0.5 Å, by 0.18 (15%). At the same structures, 16 r²SCAN levels differed in VASP by 0.04 eV, and 40 formation energies by 0.07 (root mean squares; 3 and 5% of the gap). From each method's conduction edge, 29 levels lay on average 0.57 eV higher in r²SCAN than in the RPA with G₀W₀'s edge, and 0.40 higher in HSE06 (19 and 14% of G₀W₀'s gap). DD-PBE0's and HISS's differed from the RPA's by 2 and 5% of it (root mean squares), though their gaps are 17% wider. Those tests were made before the hydroxyl was searched at −1. With about twice the starts its energy stayed within 0.05 eV at 17 of 24 sites, fell at six, by up to 0.3 eV (about 25% of r²SCAN's gap), and rose at one, by 0.4. A site then also starts from the whole cell's other minima, which lowered about one in eight, by a median of 0.3 eV and up to 1.2. Others may be missed by as much. In cells eight times as large, 20 forms with two electrons trapped beside one H were relaxed again too. Five of the nine whose filled level lay over r²SCAN's conduction edge or within 0.3 eV of it gave them to the band, but none of 11 deeper ones. With their electrons kept, their levels moved by 0.05 eV (root mean square; 3% of r²SCAN's gap). With the hydroxyl, 13 r²SCAN levels differed in VASP by 0.02 eV (2% of the gap), and 11 lay on average 0.57 eV over the RPA's, HSE06's 0.36 over, DD-PBE0's 0.04 under and HISS's 0.06 over (19, 12, 1 and 2% of G₀W₀'s gap). The correction for images puts its whole charge at the H, which by a model of two point charges lowers its level by about 0.02 eV.", "lab_check": "We found no measured thermodynamic level or formation energy of this defect in an amorphous film, so those and their trends with composition are unchecked. r²SCAN and HSE06 make H a shallow donor in crystalline ZnO, In₂O₃ and β-Ga₂O₃, as H or muonium is observed to be, while DD-PBE0 and HISS put its (+1/−1) level 0.3 eV under β-Ga₂O₃'s conduction edge. In dense amorphous InGaZnO₄ each method makes the lowest H⁺ stabler than the lowest H⁻ up to the conduction edge, in all eight cells, and in HSE06 no neutral atom was stable at any of 58 sites, as measured carriers and muons imply. A hydroxyl beside two trapped electrons, which was searched after that check, is stabler than the cell's lowest H⁺ at the edge in one of them in DD-PBE0 and HISS, and in none in r²SCAN or HSE06. With no bar set, H⁻'s filled level there (at the 50 or so sites where it stood out from the valence band) was on average 27% shallower in HSE06 than a measured state that grows with H but may be OH's, and 3 to 6% deeper in HISS and DD-PBE0. Five of hydrogen's harmonic wavenumbers in crystalline ZnO and In₂O₃ were 5.3% from measured ones in r²SCAN (root mean square, with the stretches' anharmonicity taken out), which just misses our bar of 5%. HSE06's gap of amorphous InGaZnO₄ is 21% under measured ones, and DD-PBE0's and HISS's are 8 to 9% over.", "cell": {"name": "cell 7", "atoms": "In24 Ga24 Zn24 O96", "side_Å": 13.74, "film's_density_g/cm³": 4.75, "defects_per_cm³": "4e+20"}, "table_in_r²SCAN": {"columns": "the O and its metals; and at its lowest minimum, H's distances to that O and to the next in Å, the furthest move of an atom of the film in Å, and the energy. Energies are in eV, over the table's lowest.", "rows": ["72 InGa2 0.976 2.37 0.7 1.30", "73 InGa2Zn 1.029 1.58 0.5 1.89", "74 Ga3Zn 0.992 1.64 0.5 0.91", "75 In2Ga 0.996 1.70 0.3 0.76", "76 InGaZn2 0.988 1.73 0.6 1.64", "77 In2Ga 0.970 2.43 0.6 1.31", "78 Ga2Zn2 0.990 1.79 0.5 1.01", "79 In2Zn 0.978 2.19 0.5 0.26", "80 In2GaZn 0.989 1.77 0.3 1.81", "81 InGaZn2 0.974 2.48 0.8 1.18", "82 Ga2Zn 0.973 2.01 1.1 1.25", "83 In2GaZn 0.965 2.67 1.9 0.51", "84 InZn2 1.006 1.64 1.6 0.51", "85 InGaZn 0.996 1.72 1.4 0.83", "86 Ga2Zn 0.974 2.65 0.3 1.54", "87 Ga3 0.975 2.26 1.2 0.81", "88 InGaZn2 0.985 1.97 0.3 0.78", "89 In2Zn 0.967 3.06 0.2 1.35", "90 InGa2 0.973 2.35 0.8 1.12", "91 In2Ga 0.973 2.35 0.3 1.21", "92 InGaZn 1.012 1.65 1.3 0.61", "93 Zn3 0.966 2.87 1.0 0.35", "94 In2GaZn 0.986 1.82 0.8 1.48", "95 Ga2Zn 0.970 2.30 0.9 1.23", "96 InGaZn 0.982 1.97 1.3 0.76", "97 In2GaZn 0.981 2.14 0.8 1.76", "98 InGaZn 0.973 2.07 0.7 0.66", "99 GaZn2 0.967 2.67 0.8 1.10", "100 GaZn2 1.066 1.44 1.6 0.70", "101 InGaZn2 0.970 2.68 1.9 1.27", "102 GaZn2 0.974 2.15 0.6 1.02", "103 In2Zn 0.970 2.29 0.7 0.59", "105 InGaZn 0.967 2.75 1.0 0.79", "106 InGa2 1.002 1.60 0.6 1.08", "107 In2Ga 0.973 2.13 1.2 0.29", "108 Ga2Zn 1.007 1.69 0.3 0.95", "109 In2Zn 0.973 2.33 1.1 0.63", "110 In2GaZn 0.980 2.15 0.4 0.85", "111 In2Ga 0.981 1.99 0.9 0.73", "112 In3 0.969 2.99 0.5 0.98", "113 InZn2 0.981 1.91 1.2 0.54", "114 In2Zn 0.980 2.15 0.4 1.24", "115 InGaZn2 0.974 1.85 0.8 1.18", "116 Ga3 1.016 1.58 0.4 1.51", "117 In3Zn 0.971 2.35 1.1 1.10", "118 InGaZn 0.992 1.66 1.0 0.68", "119 InGaZn 0.979 1.91 1.4 0.67", "120 GaZn2 0.966 2.38 1.2 0.00", "121 InGaZn 1.041 1.52 0.4 0.97", "122 InGaZn 0.972 2.30 0.4 0.77", "123 In2Ga 0.964 3.06 1.0 0.74", "124 In3Ga 0.996 1.69 0.3 1.43", "125 InGa2 0.969 2.78 0.2 1.53", "126 In2Zn2 0.997 1.74 0.6 0.88", "127 In2Zn2 0.967 2.99 0.5 1.24", "128 InZn3 0.979 2.41 0.6 1.30", "129 In2Zn 0.968 2.44 0.2 0.59", "130 In2Ga 0.988 2.04 0.4 1.03", "131 InGa2 1.034 1.53 0.3 1.17", "132 InGaZn 1.042 1.56 0.5 0.70", "133 Ga2Zn 0.963 3.08 0.6 1.24", "134 In2Ga 0.976 2.50 0.3 1.20", "135 In2Zn 1.007 1.62 0.3 1.36", "136 In2Ga2 0.971 2.49 2.0 1.26", "137 In2Zn2 0.998 1.77 0.7 1.24", "138 Ga2Zn 0.964 2.76 1.2 1.06", "139 In2GaZn 0.977 1.97 0.4 1.02", "140 In2Ga 0.970 2.65 0.2 0.72", "141 InGaZn 0.977 2.12 1.7 1.28", "142 InGaZn 0.982 2.14 0.4 0.48", "143 Ga3 0.995 1.64 1.0 1.07", "144 In2Zn2 0.992 1.74 0.5 1.43", "145 InGaZn 0.968 2.45 0.3 0.91", "146 In2Zn 0.968 2.77 0.3 1.41", "147 InGaZn 0.969 2.39 0.8 0.89", "148 InGaZn 0.970 2.70 0.4 1.14", "149 InGaZn 0.977 2.49 1.0 1.39", "150 InGaZn 0.999 1.74 0.7 0.83", "152 InZn2 0.998 1.75 0.5 0.43", "153 In2Zn 0.965 2.95 0.8 0.36", "154 In2Ga 0.978 2.37 0.6 1.54", "155 Ga2Zn 1.019 1.59 0.3 1.12", "156 In3Ga 0.963 2.43 0.8 0.78", "157 In3Zn 0.994 1.79 0.6 0.84", "158 InGa2Zn 1.014 1.65 0.6 1.18", "159 In2GaZn 0.984 1.91 0.5 1.21", "160 In2Ga 0.974 2.27 0.7 0.77", "161 In2Zn2 0.976 2.37 1.0 1.36", "162 In2Zn2 0.972 2.77 0.8 0.92", "163 Ga2Zn 0.969 2.98 0.3 1.52", "164 InGaZn2 0.990 1.70 1.2 0.76", "165 In2Ga 0.987 1.89 0.3 1.23", "166 InGa2 0.970 2.76 0.3 1.58", "167 InGaZn 0.970 2.63 0.3 1.11"], "mean_eV": 1.02, "standard_deviation_eV": 0.37, "mean_by_metals_eV": {"InZn2": "0.50 at 3 sites", "GaZn2": "0.70 at 4 sites", "InGaZn": "0.86 at 18 sites", "In2Zn": "0.86 at 9 sites", "In2Ga": "0.96 at 12 sites", "Ga3": "1.13 at 3 sites", "InGaZn2": "1.13 at 6 sites", "In2Zn2": "1.18 at 6 sites", "In2GaZn": "1.23 at 7 sites", "Ga2Zn": "1.24 at 8 sites", "InGa2": "1.30 at 6 sites"}}, "O_on_which_no_minimum_was_kept": {"InGa2": 1, "InGa3": 1}, "cell's_gap_eV": {"r²SCAN": 1.6, "HSE06": 2.69, "DD-PBE0": 4.22, "HISS": 3.55, "HSE06, relaxed": 2.76}, "lowest_at_charge_+1": [{"site": "O 120 (GaZn2)", "its_metals_in_the_perfect_film_(and_how_many_O_each_has)": "Ga at 1.77 Å (4 O), Zn at 1.94 Å (4 O), Zn at 1.96 Å (3 O)", "hydrogen_is": "a hydroxyl", "hydrogen": [{"nearest_O_Å": 0.966, "next_O_Å": 2.38, "between_those_O_Å": 3.22, "nearest_O's_metals": "Ga at 1.81 Å (4 O), Zn at 1.98 Å (4 O)", "Bader_charge_e": 0.62}], "H's_wavenumbers_cm⁻¹": [3731, 970, 621], "film's_change": {"furthest_move": "Zn by 1.18 Å", "move_over_0.5_Å": "1 Zn and 3 O", "bonds_broken": "1 In–O and 1 Zn–O", "bonds_made": "2 Zn–O"}, "atoms_within_3.5_Å_xyz": "H 0.00 0.00 0.00; O 0.07 -0.14 0.95; Ga 0.06 -1.89 1.44; O -1.05 -0.71 -2.01; Zn -0.09 1.41 2.17; O -2.13 1.73 -0.05; O 0.45 2.76 0.91; O -0.56 -2.95 0.05; Ga -1.41 -2.42 -1.45; In -2.06 1.23 -2.11; Ga -2.92 0.98 1.40", "formation_energy_eV": {"r²SCAN": -1.18, "HSE06": -1.04, "DD-PBE0": -0.45, "HISS": -0.77, "HSE06, relaxed": -1.01}}, {"site": "O 120 (GaZn2)", "its_metals_in_the_perfect_film_(and_how_many_O_each_has)": "Ga at 1.77 Å (4 O), Zn at 1.94 Å (4 O), Zn at 1.96 Å (3 O)", "hydrogen_is": "a hydroxyl", "hydrogen": [{"nearest_O_Å": 0.966, "next_O_Å": 2.48, "between_those_O_Å": 3.32, "nearest_O's_metals": "Ga at 1.82 Å (4 O), Zn at 1.98 Å (4 O)", "Bader_charge_e": 0.61}], "H's_wavenumbers_cm⁻¹": [3743, 975, 616], "film's_change": {"furthest_move": "Zn by 1.08 Å", "move_over_0.5_Å": "1 Zn and 1 O", "bonds_broken": "1 Zn–O", "bonds_made": "1 Zn–O"}, "atoms_within_3.5_Å_xyz": "H 0.00 0.00 0.00; O 0.07 -0.15 0.95; Ga -0.05 -1.90 1.41; O -1.18 -0.71 -2.07; Zn -0.20 1.45 2.10; O -2.22 1.70 -0.08; O 0.35 2.79 0.85; O -0.67 -2.91 0.01; Ga -1.55 -2.41 -1.48; In -2.17 1.24 -2.15; Ga -3.03 0.97 1.37; O 1.57 -2.77 1.44", "formation_energy_eV": {"r²SCAN": -1.06, "HSE06": -0.9, "DD-PBE0": -0.3, "HISS": -0.62, "HSE06, relaxed": -1.01}, "notes": ["Converging it again in HSE06 moved an atom by 0.6 Å, to the same structure as another site, so the two count once in relaxed HSE06."]}], "lowest_H⁻_at_charge_−1,_from_178_starts": [{"hydrogen_is": "H on metal", "hydrogen": [{"nearest_O_Å": 3.164, "its_metals": "In at 1.73 Å (4 O)", "Bader_charge_e": -0.35}], "H's_wavenumbers_cm⁻¹": [1770, 476, 415], "film's_change": {"furthest_move": "In by 1.00 Å", "move_over_0.5_Å": "1 In", "bonds_broken": "1 In–O and 1 Ga–O"}, "atoms_within_3.5_Å_xyz": "H 0.00 0.00 0.00; In 1.09 1.34 0.07; O 1.47 1.74 2.19; O 1.90 1.71 -1.89; O -2.43 2.00 -0.81; O 3.21 0.71 0.31; O 0.40 3.34 0.00", "formation_energy_eV": {"r²SCAN": 0.41, "HSE06": 0.23, "DD-PBE0": -0.34, "HISS": -0.05, "HSE06, relaxed": 0.2}}, {"hydrogen_is": "H on metal", "hydrogen": [{"nearest_O_Å": 2.728, "its_metals": "Ga at 1.72 Å (4 O), Zn at 1.73 Å (3 O)", "Bader_charge_e": -0.47}], "H's_wavenumbers_cm⁻¹": [1507, 937, 662], "film's_change": {"furthest_move": "Zn by 0.72 Å", "move_over_0.5_Å": "1 Zn and 1 O"}, "atoms_within_3.5_Å_xyz": "H 0.00 0.00 0.00; Ga 0.71 -1.18 1.02; Zn 0.66 0.70 -1.44; O 1.01 -2.52 -0.24; O 0.81 -0.24 2.61; O -0.25 -0.14 -2.87; O 1.16 2.46 -1.01; O 2.74 -0.83 0.66; O -0.80 -2.17 1.91; O 2.32 -0.31 -2.33; Zn 2.72 -1.89 -0.97", "formation_energy_eV": {"r²SCAN": 0.42, "HSE06": 0.23, "DD-PBE0": -0.43, "HISS": -0.17, "HSE06, relaxed": 0.2}}], "level_(+1/−1)_with_H⁻_alone_at_−1,_from_the_conduction_edge_eV": {"r²SCAN": 0.8, "HSE06": 0.64, "DD-PBE0": 0.01, "HISS": 0.3, "HSE06, relaxed": 0.6}, "methods_agree_on_its_sign": true, "lowest_hydroxyls_beside_two_trapped_electrons_at_charge_−1,_from_358_starts": [{"hydrogen_is": "a hydroxyl", "hydrogen": [{"nearest_O_Å": 0.97, "next_O_Å": 2.47, "between_those_O_Å": 2.82, "nearest_O's_metals": "Ga at 2.07 Å (5 O), Zn at 2.15 Å (4 O), In at 2.46 Å (5 O)", "Bader_charge_e": 0.57}], "trapped_electrons": {"of_the_highest_filled_level": "In with 4 O has 23% (and gains 0.66 e), In with 4 O has 18% (and gains 0.48 e)", "closest_of_those_metals": "In–In at 2.72 Å, against 3.37 in the perfect film"}, "H's_wavenumbers_cm⁻¹": [3693, 907, 742], "film's_change": {"furthest_move": "O by 4.14 Å", "move_over_0.5_Å": "5 O, 1 Zn, 1 Ga and 1 In", "bonds_broken": "2 In–O and 1 Zn–O", "bonds_made": "3 In–O, 1 Ga–O and 2 Zn–O"}, "atoms_within_3.5_Å_xyz": "H 0.00 0.00 0.00; O 0.06 -0.77 -0.59; Ga 1.20 -2.03 0.58; O 1.10 -0.87 2.03; Zn 1.33 -0.07 -2.18; O -2.62 0.71 -0.16; In -2.19 -0.72 -1.57; O 1.84 1.57 -1.46; O -0.53 2.89 0.23; Zn -2.88 0.15 1.67; Zn 0.77 3.09 -1.06; Ga -2.26 2.52 -0.23", "formation_energy_eV": {"r²SCAN": -0.78, "HSE06": -0.84, "DD-PBE0": -1.32, "HISS": -0.92, "HSE06, relaxed": -0.87}, "notes": ["It came from the search at a single site, whose runs are in that one's record.", "The film doesn't go back once this form is undone, but in r²SCAN stays 0.09 eV over where it began, which could hide a gain of its own."]}, {"hydrogen_is": "a hydroxyl", "hydrogen": [{"nearest_O_Å": 0.971, "next_O_Å": 2.33, "between_those_O_Å": 3.28, "nearest_O's_metals": "Ga at 1.93 Å (5 O), Zn at 2.01 Å (4 O)", "Bader_charge_e": 0.57}], "trapped_electrons": {"of_the_highest_filled_level": "In with 3 O has 27% (and gains 0.76 e), In with 5 O has 10% (and gains 0.30 e)", "closest_of_those_metals": "In–In at 2.87 Å, against 3.65 in the perfect film"}, "H's_wavenumbers_cm⁻¹": [3643, 981, 688], "film's_change": {"furthest_move": "O by 4.30 Å", "move_over_0.5_Å": "3 O and 1 Zn", "bonds_broken": "3 In–O and 1 Ga–O", "bonds_made": "1 Ga–O and 1 Zn–O"}, "atoms_within_3.5_Å_xyz": "H 0.00 0.00 0.00; O -0.03 -0.79 -0.56; O 0.59 1.94 1.14; Ga 0.86 -2.23 0.38; Zn 0.85 -0.28 -2.29; O 1.00 -1.40 2.03; O 1.31 1.52 -1.97; Zn 0.43 2.69 -0.78; In 1.24 0.61 2.57; O -3.20 0.77 -0.59; O 2.85 -1.81 -0.07", "formation_energy_eV": {"r²SCAN": -0.66, "HSE06": -0.93, "DD-PBE0": -1.51, "HISS": -1.19, "HSE06, relaxed": -0.97}, "notes": ["The film doesn't go back once this form is undone, but in r²SCAN stays 0.12 eV over where it began, which could hide a gain of its own."]}, {"hydrogen_is": "a hydroxyl", "hydrogen": [{"nearest_O_Å": 0.964, "next_O_Å": 3.01, "between_those_O_Å": 3.0, "nearest_O's_metals": "Zn at 1.93 Å (3 O), Zn at 2.11 Å (4 O)", "Bader_charge_e": 0.54}], "trapped_electrons": {"of_the_highest_filled_level": "In with 4 O has 23% (and gains 0.69 e), In with 4 O has 16% (and gains 0.45 e)", "closest_of_those_metals": "In–In at 2.70 Å, against 3.37 in the perfect film"}, "H's_wavenumbers_cm⁻¹": [3768, 824, 540], "film's_change": {"furthest_move": "O by 2.78 Å", "move_over_0.5_Å": "11 O, 4 Zn, 1 Ga and 1 In", "bonds_broken": "2 In–O and 4 Zn–O", "bonds_made": "4 In–O and 6 Zn–O"}, "atoms_within_3.5_Å_xyz": "H 0.00 0.00 0.00; O -0.37 0.66 -0.60; Zn -1.59 1.72 0.46; Zn -1.84 -0.23 -1.82; O -0.71 -1.75 -2.34; O -2.31 0.78 1.88; O -2.92 -0.96 -0.40; In 1.18 -1.04 -2.74; In -2.41 -1.29 1.60", "formation_energy_eV": {"r²SCAN": -0.49, "HSE06": -0.7, "DD-PBE0": -1.2, "HISS": -0.82, "HSE06, relaxed": -0.73}, "notes": ["The film doesn't go back once this form is undone, but in r²SCAN stays 2.08 eV over where it began, which could hide a gain of its own."]}], "that_level_with_the_lower_of_H⁻_and_a_hydroxyl_beside_two_trapped_electrons_eV": {"r²SCAN": 0.2, "HSE06": 0.06, "DD-PBE0": -0.53, "HISS": -0.21, "HSE06, relaxed": 0.02}, "methods_agree_on_that_one's_sign": false, "notes": ["The defect was undone at 59 minima of charge +1, and the film gained under 0.05 eV at each.", "The search for hydroxyls at −1 passed over 1 of its lowest traps."], "run_times": ["rough r²SCAN relaxations of a search, in our DFT code, 36 runs (169 atoms): 296 to 617 s each on 8 vCPUs (AMD EPYC, Intel Xeon).", "rough r²SCAN relaxations of a search, in our DFT code, 36 runs (168 to 169 atoms): 10 to 59 s each on one H200.", "rough r²SCAN relaxations of a search, in our DFT code, 6 runs (169 atoms): 31 to 43 s each on one H100.", "r²SCAN single points at the search's sites, with the search for lower states, in our DFT code, 4 runs (169 atoms): 92 to 94 s each on one H200.", "r²SCAN single points at the search's sites, with the search for lower states, in our DFT code (169 atoms): 22 s on one H100.", "r²SCAN relaxation and single point, in our DFT code, 5 runs (169 atoms): 14 to 18 s each on one H200.", "single points in HSE06, DD-PBE0, HISS, with the search for lower states, in our DFT code, 10 runs (168 to 169 atoms): 40 to 63 s each on one H200.", "HSE06 relaxation and single point, in our DFT code, 4 runs (168 to 169 atoms): 22 to 33 s each on one H200.", "r²SCAN relaxation and single point, in our DFT code (168 atoms): 15 s on one H100.", "single points in r²SCAN, HSE06, DD-PBE0, HISS, with the search for lower states, in our DFT code (168 atoms): 132 s on one H200.", "single points in HSE06, with the search for lower states, in our DFT code (168 atoms): 40 s on one H200.", "HSE06 relaxation and single point, in our DFT code, 4 runs (169 atoms): 26 to 28 s each on one H100.", "the whole cell's rough r²SCAN force constants, by finite differences, in our DFT code, 7 runs (169 atoms): 143 to 362 s each on one H200.", "single points in HSE06, DD-PBE0, HISS, with the search for lower states, in our DFT code, 14 runs (169 atoms): 42 to 67 s each on one H100.", "r²SCAN saddle search and single point, in our DFT code, 6 runs (169 atoms): 15 to 22 s each on one H200.", "HSE06 saddle search and single point, in our DFT code, 7 runs (169 atoms): 35 to 45 s each on one H200.", "the whole cell's rough r²SCAN force constants, by finite differences, in our DFT code, 12 runs (169 atoms): 153 to 209 s each on one H100.", "r²SCAN saddle search and single point, in our DFT code (169 atoms): 18 s on one H100.", "the molecule H₂ in each method, in our DFT code (2 atoms): 55 s on one H200.", "r²SCAN saddle search and single point, in our DFT code, 9 runs (169 atoms): 281 to 643 s each on 8 vCPUs (AMD EPYC, Intel Xeon).", "HSE06 saddle search and single point, in our DFT code, 9 runs (169 atoms): 38 to 49 s each on one H100.", "r²SCAN force constants by finite differences, in our DFT code, 5 runs (169 atoms): 11 to 18 s each on one H200.", "rough r²SCAN relaxations of a search, in our DFT code, 95 runs (168 to 169 atoms): 202 to 4,020 s each on 4 vCPUs (AMD EPYC, Intel Xeon).", "r²SCAN relaxation and single point, in our DFT code, 4 runs (168 to 169 atoms): 200 to 627 s each on 8 vCPUs (AMD EPYC, Intel Xeon).", "r²SCAN force constants by finite differences, in our DFT code, 2 runs (169 atoms): 452 to 642 s each on 8 vCPUs (AMD EPYC, Intel Xeon)."]}